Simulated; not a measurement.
{"formula": "Ag2Ga2TeSe3", "space_group": "C2", "property": "point defect", "of": {"defect": "Mg on Ga's site"}, "method": {"name": "r²SCAN+rVV10 supercell at one k-point, searched from several starting structures in PBEsol, corrected for its size, and set against HSE06's band edges", "program": "VASP 6.6.1, with our DFT code for the band edges and the permittivity, and pydefect 0.10.1 for the correction", "known_error": "Twenty-four acceptors' levels were 0.26 eV from measured ones on average, and mostly too deep; formation energies were 0.5 eV off for Schottky and Frenkel pairs, nearly all in halides, and a like calculation of neutral oxygen vacancies was 0.8 eV off."}, "notes": ["Charges from +1 to −1 were calculated, in a supercell of 48 atoms whose images lie 11.1 Å apart. There, at one mean-value k-point, away from Γ, VASP relaxed six defect structures with PBEsol, and then, with r²SCAN+rVV10, the best at each charge that the defect held. A relaxation stops, often at its first step in the second functional, once it is predicted to gain under 4 meV more in the first or 8 meV in the second, and that gain is counted. One that runs out of steps may have up to 50 meV left. The size correction (after Kumagai and Oba) uses a static permittivity of 10.8 to 11.1 by axis.", "Only the nearest neighbours are listed, so longer bonds may be left out.", "The remaining notes are on the crystal's structure and ground state.", "r²SCAN+rVV10 puts Cu's and Ag's filled d levels too high, so such a compound's gap is typically 0.6 to 1.1 eV too narrow, and can close."], "values": {"host_band_gap_eV": 1.37, "stable_charges": [0, -1], "transition_levels": [{"charges": "0/-1", "above_valence_band_eV": 0.04, "below_conduction_band_eV": 1.33, "kind": "shallow acceptor"}], "formation_energy_with_fermi_level_at_valence_band_top_eV": {"0": 1.3, "-1": 1.34}, "formation_energy_with_fermi_level_in_mid_gap_eV": 0.66, "growth_for_these_energies": {"favours_the_defect": "most", "chemical_potentials_from_elements_at_0_K_eV": {"Mg": -2.6, "Ga": -1.13}, "in_equilibrium_with": ["the phases into which the crystal would decompose, in its place", "elemental Te", "solid Ag₂Te from the Materials Project", "solid AgGaSe₂ from the Materials Project", "solid MgGa₂Se₄ (structure by analogy)"]}}, "structure": {"cell": {"a": 12.629, "b": 6.01, "c": 6.144, "beta": 117.71}, "sites": [["Ag", "4c", 0.1343, 0, 0.8754], ["Ga", "4c", 0.1276, 0.4748, 0.3867], ["Te", "2a", 0, 0.7146, 0], ["Se", "2b", 0, 0.2561, 0.5], ["Se", "4c", 0.251, 0.2306, 0.286]], "relaxed_in": "r²SCAN+rVV10", "starting_structure": "a calculated one from the Materials Project"}, "ground_state": {"method": "r²SCAN+rVV10", "program": "our DFT code", "energy_above_hull_meV_per_atom": 12, "magnetic_order": "none"}, "notes_on_the_results": {"notes": ["Aligned by the mean electrostatic potential, HSE06's valence-band top lies 0.32 eV below r²SCAN+rVV10's, and its conduction-band bottom 0.25 eV above r²SCAN+rVV10's, whose gap is 0.79 eV with the supercell's settings. These values leave out spin–orbit coupling, which narrows the ground state's gap by 0.07 eV. Unless it is said below, a deep level stays put while those edges move, so its depth changes by that edge's shift.", "The level (0/−1) is shallow: no deeper state of its hole was found by a search that began in PBEsol, and a hydrogen-like model with a calculated band mass of 0.33 free-electron masses binds it by roughly 0.037 eV.", "At a charge of −1, it has 3 Se at 2.52 Å and 1 Te at 2.72 Å, where Ga had 3 Se at 2.42 Å and 1 Te at 2.60 Å.", "These energies put the crystal 12 meV per atom above its competing phases of other formulas, which is within the functional's error, so it is taken as level with them, which narrows the chemical potentials' range or fixes them.", "With the Fermi level less than 0.03 eV below the conduction-band bottom its energy is below zero, so it would form until it had pushed the Fermi level back."]}, "run_times": {"this_property": ["Our DFT code, r²SCAN single point, 2 runs (8 atoms): 11 s (48 k-points) and 19 s (200 k-points) on 4 vCPUs.", "Our DFT code, r²SCAN single point with band energies, 3 runs (8 atoms): from 8 s (120 k-points, bands at 5 k-points) to 81 s (120 k-points, bands at 194 k-points) on 4 vCPUs, summing to 1.7 min.", "Our DFT code, HSE06 single point with band energies (8 atoms, 75 k-points, bands at 2 k-points): 1.7 min on 16 vCPUs (AMD EPYC).", "Our DFT code, r²SCAN DFPT Γ-point phonons, permittivity and Born charges with their ground state (8 atoms, 120 k-points, 7×7×7 k-mesh for the density and further k-points of its own for the field's response): 2.9 min on 16 vCPUs (AMD EPYC).", "pydefect, finite-size charge corrections, 5 runs: 2 s each on 4 vCPUs (Intel Xeon), summing to 10 s.", "Its runs, timed or not, include those on the perfect crystal, and any on an element, but not those behind its hull of competing phases."]}}